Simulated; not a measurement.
{"formula": "GaN", "crystal": "GaN", "space_group": "P6_3mc", "property": "how much a point defect lowers the lattice thermal conductivity", "of": {"defect": "Pt on Ga's site", "site": "2b (0.3333, 0.6667, 0)", "charge": 0, "unpaired_electrons": 3, "guest's_distance_from_that_site_in_r²SCAN_Å": 0.02, "masses_amu": {"Pt": 195.1, "Ga": 69.7}, "1e20_per_cm3_as_percent_of_the_atoms": 0.11}, "series": ["Defects on Ga's site in GaN, at a charge of 0, as scatterers of heat", "Pt on Ga's site in GaN, at each charge, as a scatterer of heat", "Pt on Ga's site in different crystals, at a charge of 0, as a scatterer of heat"], "method": {"programs": "VASP 6.6.1 for the forces, phono3py 4.13 for three-phonon scattering and the Boltzmann equation, FourPhonon 1.3 for four-phonon scattering, and our own scripts for the sum over the three lowest branches, isotope scattering (by Tamura's formula), relaxations, force constants and T-matrix", "steps": ["The defect's spin and starting structure were taken from a separate search of ours in VASP, among several structures. By that search's energies in r²SCAN, set against HSE06's band edges, this is its stable charge for Fermi levels from 1.15 to 2.46 eV above the valence-band top, in a gap of 3.21 eV.", "It was relaxed in r²SCAN in supercells of 72 and 192 sites, and from r²SCAN's structure in HSE06 and in PBEsol in 72, each at that method's own lattice constants, with its spin held. Since one k-point can distort a defect in the small supercell, r²SCAN relaxed it there with 3 symmetric ones, and the force that one alone then leaves was taken out of the other two methods' relaxations. Its distances and stretching constants are given for the large supercell in r²SCAN, and for the small one in the other two. ", "In each of those, force constants were calculated for the guest and its first neighbours, and for any far-moved or spin-bearing atoms and their neighbours, by moves of ±0.02 Å, with symmetry used for equivalent atoms. In r²SCAN's small supercell that was done for the nearest 18 atoms, out to about the second neighbours, and every method takes the outer ones' part from there. HSE06 and PBEsol take the change from the small supercell to the large one from r²SCAN. Further out, to about 9 Å, the change in the force constants comes from the defect's strain and the pure crystal's third-order constants.", "Each phonon's rate of scattering is the T-matrix's, which holds to all orders for one defect in an endless crystal (after Mingo and others, 2010). It's averaged over the defect's orientations, multiplied by the concentration, and added to the phonon's other rates. A rate that is given for a frequency is a weighted mean over the phonons within about 12% of it, each scaled to it as the fourth power (or within about 20% and as the square, for the pure crystal's). So near a sharp resonance it can be far from the rate at that very frequency. Mass and bonds interfere, so their separate parts don't add up to the whole. A resonance here is a frequency at which one scattering channel's phase shift rises through an odd multiple of π/2, where that channel scatters as strongly as it can. It may be sharp or very broad, and is counted only if the shift goes on by at least 0.1π before it falls back. The shifts are found with the crystal's spectrum smoothed over about 0.2% of its highest frequency, so a resonance that needs a sharper feature of that spectrum, such as a flat band's edge, isn't counted. In 200 tests on coarser grids of frequencies and wavevectors, 96% gave the same result within 3%. In the others the lowest resonance moved by up to 60%, or was found on only one grid.", "The pure crystal was relaxed in each method, at 0 K and with no thermal expansion. HSE06's was relaxed in r²SCAN with the hybrid's change in the forces and stress added, as found in a supercell of 72 atoms.", "Its harmonic force constants come from moving each atom by ±0.02 Å, in r²SCAN in a supercell of 192 atoms. HSE06's and PBEsol's are those, plus the method's own difference from r²SCAN in 72 atoms. Each supercell has one k-point, away from Γ, and a cutoff of 420 eV. The dipoles' long-range part has VASP's Born charges in PBEsol, and the electronic permittivity in r²SCAN from our DFT code. It's multiplied by 1.05 in HSE06 and 0.91 in PBEsol, as fitted to their distant force constants.", "Its third- and fourth-order constants were fitted to the forces in small, randomly shaken supercells, in r²SCAN and in PBEsol. HSE06 has no fit of its own. It takes r²SCAN's, with the third order multiplied by 0.99, the ratio of the two methods' cubic forces in one shaken supercell.", "The conductivity is the lattice's alone, with three-phonon, four-phonon and natural isotope scattering, and is a mean over directions unless one is named. Relaxation times were summed over a mesh of 10,935 wavevectors, except in the three lowest branches, which our own script summed over 6,000 distinct ones that crowd towards Γ. There the three- and four-phonon rates are interpolated, with the three-phonon ones near Γ calculated on meshes two and four times as fine. For longer waves than were calculated, both are taken to fall as the square of the frequency. What the full solution of the Boltzmann equation adds to the relaxation times' result was taken from a mesh of 2,025 wavevectors, and the tunnelling between branches was added."], "known_error": "This method missed our pass mark against measurements at 300 K. For 11 impurities that give few free carriers, r²SCAN's added thermal resistivity is typically off by a factor of 1.6, either way, where the mark was 1.5. The worst three are off by 2.5 to 3, and the conductivity itself typically by 22%. Of 21 pairs of their samples that differ clearly, 15 are in the right order. A twelfth impurity gave no result. The change in the force constants is cut off beyond the nearest atoms, in every method alike. Against r²SCAN's own forces for a frozen sound wave, on ten dopants, that put the bonds' part of the scattering off by about 10% in the middle of the acoustic band, and by a typical factor of 1.5 (2.7 at worst) at the lowest frequencies tested, either way. Against published calculations of 12 defects, r²SCAN's added resistivity is within 40% for nine. For three shallow dopants it's about two to four times smaller than theirs, which we haven't explained."}, "results": {"r²SCAN": {"mean_conductivity_at_300_K_W_per_m_K": {"pure": 236, "1e17 per cm³": 234, "1e18 per cm³": 223, "1e19 per cm³": 181, "1e20 per cm³": 91.5, "1e21 per cm³": 28.1}, "defects_per_cm3_that_lower_it_by": {"a tenth": 2.3e+18, "half": 5.3e+19}, "with_1e20_defects_per_cm3": {"fall_at_300_K_percent": 61, "added_thermal_resistivity_at_300_K_m_K_per_kW": 6.7, "conductivity_at_300_K_with_part_of_the_scattering_W_per_m_K": {"the change of mass alone": 107, "the change of the bonds alone": 135}, "other_conductivities_W_per_m_K": {"across c, at 300 K": {"pure": 234, "with_defects": 89.9}, "along c, at 300 K": {"pure": 241, "with_defects": 94.8}, "at 200 K": {"pure": 388, "with_defects": 118}, "at 400 K": {"pure": 169, "with_defects": 76.2}, "at 600 K": {"pure": 106, "with_defects": 57.4}, "with boundaries that limit free paths to 20 nm, at 300 K": {"pure": 21.3, "with_defects": 16.9}, "with boundaries that limit free paths to 100 nm, at 300 K": {"pure": 61.5, "with_defects": 36.3}, "with boundaries that limit free paths to 1000 nm, at 300 K": {"pure": 147, "with_defects": 60.0}}, "below_which_half_of_the_heat_is_carried_by_relaxation_times_at_300_K": {"frequency_THz": {"pure": 3.5}, "free_path_nm": {"pure": 350}}, "mean_scattering_rates_of_phonons_at_300_K_per_ns": {"1 THz": {"by_the_defects": 0.34, "by_their_mass_alone": 0.17, "by_their_bonds_alone": 0.044, "in_the_pure_crystal": 1.3}, "1.5 THz": {"by_the_defects": 4.8, "by_their_mass_alone": 1.1, "by_their_bonds_alone": 0.27, "in_the_pure_crystal": 2.2}, "2 THz": {"by_the_defects": 230, "by_their_mass_alone": 5.0, "by_their_bonds_alone": 1.2, "in_the_pure_crystal": 3.9}, "3 THz": {"by_the_defects": 41, "by_their_mass_alone": 100, "by_their_bonds_alone": 54, "in_the_pure_crystal": 12}, "4 THz": {"by_the_defects": 33, "by_their_mass_alone": 76, "by_their_bonds_alone": 68, "in_the_pure_crystal": 30}, "6 THz": {"by_the_defects": 52, "by_their_mass_alone": 33, "by_their_bonds_alone": 47, "in_the_pure_crystal": 27}}}, "lowest_resonance": {"frequency_THz": 2.1}, "the_guest's_neighbours": [{"to": "4 N", "distance_Å": 2.11, "stretching_constant_eV_per_Å2": 6.3}], "Ga's_neighbours_in_the_pure_crystal": [{"to": "4 N", "distance_Å": 1.95, "stretching_constant_eV_per_Å2": 8.2}], "principal_stiffnesses_against_moving_that_atom_alone_eV_per_Å2": {"Pt": [9.7, 9.7, 10.9], "Ga in the pure crystal": [18.7, 19.2, 19.2]}}, "HSE06": {"mean_conductivity_at_300_K_W_per_m_K": {"pure": 234, "1e17 per cm³": 233, "1e18 per cm³": 222, "1e19 per cm³": 181, "1e20 per cm³": 94.4, "1e21 per cm³": 30.2}, "defects_per_cm3_that_lower_it_by": {"a tenth": 2.4e+18, "half": 5.8e+19}, "with_1e20_defects_per_cm3": {"fall_at_300_K_percent": 60, "added_thermal_resistivity_at_300_K_m_K_per_kW": 6.3, "conductivity_at_300_K_with_part_of_the_scattering_W_per_m_K": {"the change of mass alone": 108, "the change of the bonds alone": 144}, "other_conductivities_W_per_m_K": {"across c, at 300 K": {"pure": 235, "with_defects": 93.6}, "along c, at 300 K": {"pure": 234, "with_defects": 96.1}, "at 200 K": {"pure": 390, "with_defects": 124}, "at 400 K": {"pure": 167, "with_defects": 77.7}, "at 600 K": {"pure": 104, "with_defects": 57.9}, "with boundaries that limit free paths to 20 nm, at 300 K": {"pure": 21.5, "with_defects": 17.1}, "with boundaries that limit free paths to 100 nm, at 300 K": {"pure": 60.9, "with_defects": 36.5}, "with boundaries that limit free paths to 1000 nm, at 300 K": {"pure": 144, "with_defects": 60.0}}, "below_which_half_of_the_heat_is_carried_by_relaxation_times_at_300_K": {"frequency_THz": {"pure": 3.4}, "free_path_nm": {"pure": 370}}, "mean_scattering_rates_of_phonons_at_300_K_per_ns": {"1 THz": {"by_the_defects": 0.28, "by_their_mass_alone": 0.16, "by_their_bonds_alone": 0.034, "in_the_pure_crystal": 1.2}, "1.5 THz": {"by_the_defects": 3.3, "by_their_mass_alone": 1.0, "by_their_bonds_alone": 0.2, "in_the_pure_crystal": 2.1}, "2 THz": {"by_the_defects": 85, "by_their_mass_alone": 4.7, "by_their_bonds_alone": 0.85, "in_the_pure_crystal": 3.9}, "3 THz": {"by_the_defects": 59, "by_their_mass_alone": 94, "by_their_bonds_alone": 21, "in_the_pure_crystal": 12}, "4 THz": {"by_the_defects": 33, "by_their_mass_alone": 84, "by_their_bonds_alone": 88, "in_the_pure_crystal": 30}, "6 THz": {"by_the_defects": 50, "by_their_mass_alone": 34, "by_their_bonds_alone": 44, "in_the_pure_crystal": 29}}}, "lowest_resonance": {"frequency_THz": 2.3}, "the_guest's_neighbours": [{"to": "4 N", "distance_Å": 2.09, "stretching_constant_eV_per_Å2": 6.9}], "Ga's_neighbours_in_the_pure_crystal": [{"to": "3 N", "distance_Å": 1.94, "stretching_constant_eV_per_Å2": 8.1}, {"to": "1 N", "distance_Å": 1.95, "stretching_constant_eV_per_Å2": 7.6}], "principal_stiffnesses_against_moving_that_atom_alone_eV_per_Å2": {"Pt": [10.9, 10.9, 11.7], "Ga in the pure crystal": [18.4, 19.4, 19.4]}}, "PBEsol": {"mean_conductivity_at_300_K_W_per_m_K": {"pure": 221, "1e17 per cm³": 219, "1e18 per cm³": 208, "1e19 per cm³": 171, "1e20 per cm³": 87.7, "1e21 per cm³": 26.9}, "defects_per_cm3_that_lower_it_by": {"a tenth": 2.4e+18, "half": 5.7e+19}, "with_1e20_defects_per_cm3": {"fall_at_300_K_percent": 60, "added_thermal_resistivity_at_300_K_m_K_per_kW": 6.9, "conductivity_at_300_K_with_part_of_the_scattering_W_per_m_K": {"the change of mass alone": 103, "the change of the bonds alone": 123}, "other_conductivities_W_per_m_K": {"across c, at 300 K": {"pure": 220, "with_defects": 86.2}, "along c, at 300 K": {"pure": 223, "with_defects": 90.5}, "at 200 K": {"pure": 367, "with_defects": 113}, "at 400 K": {"pure": 157, "with_defects": 72.6}, "at 600 K": {"pure": 97.0, "with_defects": 54.1}, "with boundaries that limit free paths to 20 nm, at 300 K": {"pure": 20.6, "with_defects": 16.4}, "with boundaries that limit free paths to 100 nm, at 300 K": {"pure": 58.6, "with_defects": 35.2}, "with boundaries that limit free paths to 1000 nm, at 300 K": {"pure": 138, "with_defects": 58.1}}, "below_which_half_of_the_heat_is_carried_by_relaxation_times_at_300_K": {"frequency_THz": {"pure": 3.4}, "free_path_nm": {"pure": 350}}, "mean_scattering_rates_of_phonons_at_300_K_per_ns": {"1 THz": {"by_the_defects": 0.44, "by_their_mass_alone": 0.18, "by_their_bonds_alone": 0.059, "in_the_pure_crystal": 1.3}, "1.5 THz": {"by_the_defects": 10, "by_their_mass_alone": 1.2, "by_their_bonds_alone": 0.39, "in_the_pure_crystal": 2.4}, "2 THz": {"by_the_defects": 320, "by_their_mass_alone": 5.7, "by_their_bonds_alone": 2.1, "in_the_pure_crystal": 4.1}, "3 THz": {"by_the_defects": 29, "by_their_mass_alone": 120, "by_their_bonds_alone": 140, "in_the_pure_crystal": 13}, "4 THz": {"by_the_defects": 35, "by_their_mass_alone": 60, "by_their_bonds_alone": 49, "in_the_pure_crystal": 33}, "6 THz": {"by_the_defects": 54, "by_their_mass_alone": 32, "by_their_bonds_alone": 49, "in_the_pure_crystal": 29}}}, "lowest_resonance": {"frequency_THz": 1.9}, "the_guest's_neighbours": [{"to": "4 N", "distance_Å": 2.09, "stretching_constant_eV_per_Å2": 6.5}], "Ga's_neighbours_in_the_pure_crystal": [{"to": "4 N", "distance_Å": 1.95, "stretching_constant_eV_per_Å2": 7.9}], "principal_stiffnesses_against_moving_that_atom_alone_eV_per_Å2": {"Pt": [9.1, 9.1, 10.6], "Ga in the pure crystal": [17.7, 18.4, 18.4]}}}, "agreement": "At 300 K, 1e20 of these defects per cm³ lower the mean conductivity by 61% in r²SCAN, 60% in HSE06 and 60% in PBEsol. So the methods agree closely on the added resistivity, whose largest value is 1.09 times the smallest. Beside that of the Ga that it replaces, the guest's mean stiffness is 47% lower in r²SCAN, 41% lower in HSE06 and 47% lower in PBEsol. In r²SCAN and HSE06 the change of mass alone scatters more than that of the bonds; in PBEsol the changes of mass and of the bonds scatter about equally. The lowest resonance is at 2.1 THz in r²SCAN, 2.3 THz in HSE06 and 1.9 THz in PBEsol.", "structure": {"host": {"cell_in_Å": {"r²SCAN": {"a": 3.189, "c": 5.193}, "HSE06": {"a": 3.184, "c": 5.18}, "PBEsol": {"a": 3.181, "c": 5.182}}, "sites_in_r²SCAN": [["Ga", "2b", 0.3333, 0.6667, 0.0], ["N", "2b", 0.3333, 0.6667, 0.3768]], "starting_structure": "a calculated one from the Materials Project"}, "the_guest's_place_in_r²SCAN_as_fractions_of_the_cell": [0.332, 0.666, 0.005], "nearby_atoms_in_r²SCAN_in_Å_from_the_guest_with_x_along_a_and_y_in_the_plane_of_a_and_b": [["Pt", 0.0, 0.0, 0.0], ["N", 0.0, 0.0, 2.1], ["N", 1.72, -0.99, -0.72], ["N", 0.0, 1.98, -0.72], ["N", -1.72, -0.99, -0.72], ["Ga", 1.62, -0.93, 2.6], ["Ga", 0.0, 1.87, 2.6], ["Ga", -1.61, -0.93, 2.6], ["Ga", -1.61, 2.78, -0.02], ["Ga", 1.61, -2.78, -0.02], ["Ga", 3.21, 0.01, -0.02], ["Ga", -3.21, 0.01, -0.02], ["Ga", -1.6, -2.78, -0.02], ["Ga", 1.61, 2.78, -0.02], ["Ga", 1.61, -0.93, -2.65], ["Ga", 0.0, 1.86, -2.65], ["Ga", -1.61, -0.93, -2.65], ["N", 0.0, 0.0, -3.26]]}, "notes": {"on all the methods": ["These values are for this defect alone, spread at random, with no clusters or precipitates. The higher concentrations may be far more than the crystal can dissolve.", "Scattering by the defect's spin, or by its hopping between equivalent distortions, is left out.", "Spin–orbit coupling is left out.", "In r²SCAN, the added resistivity at 1e20 per cm³ changes by 1.6% without the finest mesh of wavevectors, by relaxation times, and by 2.3% if the second neighbours' own force constants come from the strain alone.", "The pure crystal's own force constants and scattering rates were calculated once beforehand, in 599 core-hours, which the runs below leave out."]}, "run_times": ["r²SCAN relaxation in VASP, 2 runs (72 to 192 atoms): 1,632 to 3,169 s each on 32 vCPUs (AMD EPYC).", "r²SCAN relaxation in VASP (72 atoms): 373 s on 16 vCPUs (AMD EPYC).", "r²SCAN force constants in VASP, 7 runs (72 atoms): 848 to 1,448 s each on 16 vCPUs (AMD EPYC, Intel Xeon).", "the change in the force constants, and the supercell's stability, 4 runs: 1 to 2 s each on 4 vCPUs (AMD EPYC).", "r²SCAN force constants in VASP, 3 runs (192 atoms): 6,140 to 9,835 s each on 32 vCPUs (AMD EPYC).", "the T-matrix, and the Boltzmann equation in phono3py, 3 runs: 177 to 255 s each on 16 vCPUs (AMD EPYC, Intel Xeon).", "the scattering's phase shifts, for any resonances, 3 runs: 61 to 72 s each on 16 vCPUs (AMD EPYC, Intel Xeon).", "HSE06 relaxation in VASP (72 atoms): 1,569 s on 32 vCPUs (AMD EPYC).", "HSE06 single point, with the orbitals' phases, in VASP (72 atoms): 803 s on 32 vCPUs (Intel Xeon).", "HSE06 force constants in VASP, 3 runs (72 atoms): 3,948 to 4,381 s each on 32 vCPUs (AMD EPYC).", "PBEsol relaxation in VASP (72 atoms): 294 s on 16 vCPUs (Intel Xeon).", "PBEsol force constants in VASP (72 atoms): 1,199 s on 16 vCPUs (Intel Xeon)."]}